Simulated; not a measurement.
{"formula": "RuIn3", "space_group": "P4_2/mnm", "property": "relaxed structure and ground state", "method": {"name": "revPBE+D3", "program": "dft", "in_general": "The crystal is relaxed with density functional theory in a plane-wave PAW code, using revPBE+D3, with spin. That is revPBE, a GGA functional, with the D3(BJ) correction for dispersion forces. DFT starts from a learned potential's guess (PET-MAD or PET-OMat) where that lies near the starting structure, and from the starting structure too where the guess goes far. A few collinear magnetic orders are tried wherever a moment survives, and the relaxation keeps the starting symmetry unless such an order lowers it. All this is at 0 K, for perfectly ordered crystals, without zero-point energy, spin–orbit coupling or a Hubbard U."}, "values": {"volume_Å3_per_atom": 22.17, "density_g_per_cm3": 8.34, "formation_energy_eV_per_atom": -0.09, "band_gap_eV": 0.19, "least_direct_gap_eV": 0.6, "magnetic_order": "none"}, "structure": {"cell": {"a": 7.014, "c": 7.21}, "sites": [["Ru", "4f", 0.1539, 0.1539, 0], ["In", "4c", 0, 0.5, 0], ["In", "8j", 0.3444, 0.3444, 0.2608]], "relaxed_in": "revPBE+D3", "starting_structure": "a calculated one from the Materials Project", "before_relaxation": {"space_group": "P4_2/mnm", "cell": {"a": 7.029, "c": 7.314}, "sites": [["Ru", "4f", 0.1559, 0.1559, 0], ["In", "4c", 0, 0.5, 0], ["In", "8j", 0.3447, 0.3447, 0.2635]]}}, "notes_on_the_results": {"notes": ["Relaxed RuIn₃: space group P4_2/mnm, 16 atoms in the primitive cell, 22.17 Å³ per atom, 8.34 g/cm³", "Neighbours: Ru has 8 In (2 at 2.66, 2 at 2.67 and 4 at 2.77 Å) and 1 Ru at 3.05 Å. In1 has 2 Ru at 2.66 Å (180° apart) and 8 In (4 at 3.16 and 4 at 3.25 Å). In2 has 3 Ru (1 at 2.67 and 2 at 2.77 Å) and 6 In at 3.09 to 3.45 Å.", "Formation energy: −0.090 eV per atom, from hcp Ru (space group P6_3/mmc) and fcc In (space group Fm-3m, not its usual form).", "Magnetism: no moments survive from a start with parallel spins.", "Band gap (revPBE+D3): 0.19 eV, indirect, from a point near k = (0.46, 0.42, 0.5) to a point near k = (0, 0, 0.4). The least direct gap is 0.60 eV, at a point near k = (0.4, 0.4, 0). Here k is in the reciprocal axes of the conventional cell."]}, "run_times": {"this_calculation": ["revPBE+D3 single point, 5 runs (16 atoms): from 5 s (36 k-points, light settings) to 13 s (128 k-points) on 4 vCPUs (AMD EPYC), summing to 45 s.", "revPBE+D3 relaxation (16 atoms, 48 k-points, 4 steps): 13 s on 4 vCPUs (AMD EPYC).", "revPBE+D3 single point with band energies (16 atoms, 108 k-points, bands at 60 k-points): 16 s on 16 vCPUs (AMD EPYC).", "revPBE+D3 single point with band energies, 3 runs (16 atoms, 108 k-points): from 8 s (bands at 7 k-points) to 11 s (bands at 20 k-points) on 4 vCPUs (AMD EPYC), summing to 27 s.", "s-dftd3, D3 dispersion energies at several volumes (16 atoms): 1 s on 4 vCPUs (Intel Xeon).", "Together these used 10 vCPU-minutes."]}}